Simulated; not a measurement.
{"formula": "FeCoP", "space_group": "P-62m", "property": "magnetocrystalline anisotropy and orbital moments", "method": {"name": "r²SCAN with spin–orbit coupling, in the projected form, by second variation, summed by tetrahedra, without the spins' canting", "program": "dft", "known_error": "On 20 ferromagnetic metals in our tests, given their measured structures and orders, it had the measured easy direction for 16 and the anisotropy constant within a factor of two for 10, but another order can reverse its sign. r²SCAN has no unique form for spins that can tilt. On 60 random magnets with small cells, in the DFT code but with smearing, older PAW data and coarser k-meshes, the spin–orbit part in its multicollinear form, which we trust less, differed from the projected form's by a median of 21%, and had the other sign for 6."}, "notes": ["These values belong to the calculated collinear order, which may well not be the real one, and another order would have others.", "The anisotropy is for 0 K, and includes the dipolar energy. We haven't tested the orbital moments against measurements.", "An element's sites are numbered as they come in the structure.", "The remaining notes are on the crystal's structure and ground state.", "r²SCAN puts the magnetic metals Cr, Fe and Co too low in energy beside many of their compounds, so one that has been made can seem unstable, most of all where that element is among its competing phases.", "r²SCAN can give a metal moments that are too large, or that the real one lacks, and can choose the wrong order."], "caution": "Some of these results are doubtful; see the notes after them.", "structure": {"cell": {"a": 5.699, "c": 3.44}, "sites": [["Fe", "3f", 0.4004, 0, 0], ["Co", "3g", 0.742, 0, 0.5], ["P", "1a", 0, 0, 0], ["P", "2d", "1/3", "2/3", 0.5]], "relaxed_in": "r²SCAN", "starting_structure": "a calculated one from the Open Quantum Materials Database"}, "values": {"anisotropy_constant_MJ_per_m3": 0.025, "anisotropy_energy_meV_per_magnetic_atom": 0.0051, "easy_axis": "c", "direction_is_clear_of_the_k_point_error": false, "spin_magnetisation_T": 0.81, "orbital_moments_μB": {"spins along c": {"Fe": 0.039, "Co": -0.007}, "spins along a": {"Fe": 0.041, "Co": 0.001}}}, "ground_state": {"method": "r²SCAN", "program": "dft", "energy_above_hull_meV_per_atom": 15, "magnetic_order": "ferromagnetic", "kind_of_order_is_decided_in_this_method": false}, "notes_on_the_results": {"notes": ["Spin–orbit coupling is added to the collinear state by second variation. In r²SCAN the spin moments within atomic spheres are Fe 2.25, Co 0.13, P1 −0.06, P2 −0.04 μB.", "The easy axis comes out as c. Spins at right angles to it, along a, cost 0.0051 meV per magnetic atom more, so K = 0.0251 MJ/m³, to within about 0.0169 from the k-points and how they are summed. K is too near its error, so which direction is easier isn't settled.", "In meV per magnetic atom, the energy along a less that along c is made of +0.0079 from spin–orbit coupling in second variation with smearing, +0.0052 from removing the smearing and −0.0080 from the dipolar fields between the atoms (without a sample's shape). Half the change in each element's spin–orbit energy is Fe +0.0487, Co −0.0383, P −0.0027. That splits what two elements cause together equally between them, and would add up to the first part if second order were exact. The shares leave out what removing the smearing adds, so they are at best a rough guide to which element causes the anisotropy.", "Orbital moments are means over a site's atoms, projected on orthogonalised (Löwdin) atomic orbitals, in second variation, and positive where parallel to the atom's spin.", "The anisotropy field 2|K|/M would be 0.078 T and the hardness 0.22, but no field, magnetic hardness or energy product is given as a value, since K's sign isn't settled.", "The elements' parts nearly cancel, so second variation may be far off a self-consistent result.", "The dipolar part is summed over the spin density of the run without spin–orbit coupling. It leaves out each atom's field on itself, taking an atom to be all the points that lie nearest to it. With touching spheres as the atoms, it would be −0.0078 meV per magnetic atom, in place of −0.0080.", "In its projected form, r²SCAN sees the spin density only along the direction that is being tested, so a tilt of the spins away from that direction has no exchange field. Symmetry lets the spins cant when they lie along some of these directions. The projected form leaves out the energy of that canting, which can exceed the whole anisotropy, and reverse its sign.", "The finest k-mesh has 4,312 points. The directions' energies are summed on it by tetrahedra, which have no smearing but converge more slowly with the k-mesh. The density, the spin and orbital moments and the elements' shares have a Gaussian smearing of 0.1 eV. The PAW data and the cutoff, of 561 eV, are the defaults of the DFT code.", "The remaining notes are on the crystal's structure and ground state.", "The crystal lies 15 meV per atom above another structure of this formula, one from the Materials Project in space group Pnma.", "The magnetic order is undecided, since the lowest states are too close to rank with confidence."]}, "run_times": {"this_property": ["r²SCAN single point (9 atoms, 539 k-points, spin-polarised): 39 s on 4 vCPUs (Intel Xeon).", "NumPy and SciPy, dipolar sum over the spin density: 6 s on 4 vCPUs (Intel Xeon).", "r²SCAN single point with force-theorem magnetic anisotropy, continued from the converged state (9 atoms, 539 k-points, 4,312-point k-mesh for the non-self-consistent bands, spin-polarised): 4.0 min on 4 vCPUs (Intel Xeon).", "Together these used 19 vCPU-minutes."]}}